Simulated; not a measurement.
{"formula": "LaAgP2Se6", "space_group": "P-31c", "property": "electric field gradients and quadrupole couplings", "method": {"name": "r²SCAN+rVV10", "program": "dft", "known_error": "In our tests on 74 crystals, 83 quadrupole couplings of various elements lay typically 10% from the measured ones, and within 25% four times in five, though small ones can be far off."}, "notes": ["The gradients are for atoms at rest. Vzz is the tensor's principal value of largest size. A coupling is the size of eQVzz/h, for the isotope's tabulated quadrupole moment Q (Stone, IAEA, INDC(NDS)-0833, 2021).", "The remaining notes are on the crystal's structure and ground state.", "r²SCAN+rVV10 puts Cu's and Ag's filled d levels too high, so such a compound's gap is typically 0.6 to 1.1 eV too narrow, and can close."], "structure": {"cell": {"a": 6.751, "c": 13.72}, "sites": [["Ag", "2c", "1/3", "2/3", 0.25], ["La", "2a", 0, 0, 0.25], ["P", "4f", "1/3", "2/3", 0.6668], ["Se", "12i", 0.0162, 0.3668, 0.618]], "relaxed_in": "r²SCAN+rVV10", "starting_structure": "a guess, made by putting other elements into another crystal's structure, and relaxing or resizing it with learned potentials"}, "values": {"sites": {"Ag": {"Vzz_1e21_V_per_m2": -1.8, "asymmetry": 0.0}, "La": {"Vzz_1e21_V_per_m2": -2.58, "asymmetry": 0.0, "Vzz_axis": "along c", "isotope": "139La", "quadrupole_coupling_size_MHz": 12.9, "highest_NQR_line_MHz": 2.75}, "P": {"Vzz_1e21_V_per_m2": -0.167, "asymmetry": 0.0}, "Se": {"Vzz_1e21_V_per_m2": 44.7, "asymmetry": 0.18}}}, "ground_state": {"method": "r²SCAN+rVV10", "program": "dft", "energy_above_hull_meV_per_atom": 53, "magnetic_order": "none"}, "run_times": {"this_property": ["r²SCAN+rVV10 single point with electric field gradients (20 atoms, 75 k-points): 16 s on 16 vCPUs (AMD EPYC)."]}}